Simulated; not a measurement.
{"formula": "Mg2CdZnSe4", "space_group": "I-42m", "property": "point defect", "of": {"defect": "Mg on Zn's site"}, "method": {"name": "r²SCAN+rVV10 supercell at one k-point, searched from several starting structures in PBEsol, corrected for its size, and set against HSE06's band edges", "program": "VASP 6.6.1, with our DFT code for the band edges and the permittivity, and pydefect 0.10.1 for the correction", "known_error": "This sort of defect wasn't checked systematically, but donors' levels deeper than 0.1 eV were 0.4 eV from measured ones on average, and anion vacancies' 0.6 eV; formation energies were 0.5 eV off for Schottky and Frenkel pairs, nearly all in halides, and a like calculation of neutral oxygen vacancies was 0.8 eV off."}, "notes": ["Charges from +2 to −2 were calculated, in a supercell of 48 atoms whose images lie 11.0 Å apart. There, at one mean-value k-point, away from Γ, VASP relaxed 15 defect structures with PBEsol, and then, with r²SCAN+rVV10, the best at each charge that the defect held. A relaxation stops, often at its first step in the second functional, once it is predicted to gain under 4 meV more in the first or 8 meV in the second, and that gain is counted. One that runs out of steps may have up to 50 meV left. The size correction (after Kumagai and Oba) uses a static permittivity of 7.9 to 8.1 by axis.", "An electron that might trap itself beside it wasn't sought. Only the nearest neighbours are listed, so longer bonds may be left out. HSE06 often makes so wide a gap too narrow, by a few tenths of an eV or, in the widest, by over 2 eV, so levels may lie further from one edge or both than is given, and one just inside the true gap may be missed. The edges' error also passes into the formation energies of charged states, and of those with a shallow or localised carrier.", "The remaining notes are on the crystal's structure and ground state.", "The gap in r²SCAN+rVV10 is typically 20 to 30% too narrow, by our tests."], "values": {"host_band_gap_eV": 2.71, "stable_charges": [0], "transition_levels": [], "formation_energy_with_fermi_level_at_valence_band_top_eV": {"+2": 0.72, "0": -0.01}, "formation_energy_with_fermi_level_in_mid_gap_eV": -0.01, "growth_for_these_energies": {"favours_the_defect": "most", "chemical_potentials_from_elements_at_0_K_eV": {"Mg": -1.49, "Zn": -0.2}, "in_equilibrium_with": ["the phases into which the crystal would decompose, in its place", "solid MgSe from the Materials Project", "solid ZnSe from the Materials Project"]}}, "structure": {"cell": {"a": 5.918, "c": 11.706}, "sites": [["Mg", "4d", 0, 0.5, 0.25], ["Cd", "2a", 0, 0, 0], ["Zn", "2b", 0, 0, 0.5], ["Se", "8i", 0.2359, 0.2359, 0.3755]], "relaxed_in": "r²SCAN+rVV10", "starting_structure": "a calculated one from the Alexandria database"}, "ground_state": {"method": "r²SCAN+rVV10", "program": "our DFT code", "energy_above_hull_meV_per_atom": 20, "magnetic_order": "none"}, "notes_on_the_results": {"notes": ["Aligned by the mean electrostatic potential, HSE06's valence-band top lies 0.32 eV below r²SCAN+rVV10's, and its conduction-band bottom 0.17 eV above r²SCAN+rVV10's, whose gap is 2.22 eV with the supercell's settings. Unless it is said below, a deep level stays put while those edges move, so its depth changes by that edge's shift.", "The defect is neutral at every Fermi level, with no level in the gap. No positive state was found to be stable in the gap (though the crossing (+2/0) lies only 0.37 eV inside the valence band).", "At a charge of 0, it has 4 Se at 2.55 Å, where Zn had 4 Se at 2.45 Å.", "At a charge of +2 it or the atoms near it can rearrange, but the best such structure that was found misses being stable by 0.74 eV where it comes nearest: it has 4 Se at 2.44 to 2.60 Å, where Zn had 4 Se at 2.45 Å, and lies 0.5 Å off the site, and 2 Se atoms have moved 0.8 Å off their sites, and two Se have formed a bond of 2.44 Å.", "These energies put the crystal 20 meV per atom above its competing phases of other formulas, which is within the functional's error, so it is taken as level with them, which narrows the chemical potentials' range or fixes them.", "When neutral it costs about nothing, so it mixes freely with the host."]}, "run_times": {"this_property": ["Our DFT code, r²SCAN single point, 2 runs (8 atoms): 6 s (75 k-points) and 11 s (200 k-points) on 4 vCPUs.", "Our DFT code, r²SCAN single point with band energies, 3 runs (8 atoms): from 5 s (75 k-points, bands at 3 k-points) to 17 s (75 k-points, bands at 49 k-points) on 4 vCPUs, summing to 30 s.", "Our DFT code, HSE06 single point (8 atoms, 75 k-points): 55 s on 16 vCPUs (AMD EPYC).", "Our DFT code, r²SCAN DFPT Γ-point phonons, permittivity and Born charges with their ground state (8 atoms, 75 k-points, further k-points of its own for the field's response): 23 s on 16 vCPUs (AMD EPYC).", "pydefect, finite-size charge corrections, 15 runs: 2 to 4 s each on 4 vCPUs (AMD EPYC), summing to 46 s.", "Its runs, timed or not, include those on the perfect crystal, and any on an element, but not those behind its hull of competing phases."]}}